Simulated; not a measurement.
{"formula": "Y3Pt7Ag2", "space_group": "R-3m", "property": "relaxed structure and formation energy", "method": {"name": "r²SCAN", "program": "our DFT code", "known_error": "On alloys and other crystals with few anions or none in our tests, it missed measured formation enthalpies by 0.05 eV per atom and volumes by 1.5% on average. Its competing phases and elements may have used any of our builds. Put on one zero, their energies agreed within 0.13 meV per atom in nine of ten, but about one magnetic run in fifty ended in another state."}, "notes": ["The values with spin–orbit coupling rest on a further run, with no atom moved. All the others leave it out. In our tests on six compounds, our DFT code and VASP differed by 0.01 eV per atom on average in the coupling's effect on the formation energy.", "The hull is built from a list of measured and predicted phases of these elements, in the same method. Most of those were relaxed by a learned potential and then loosely by DFT, which in a few left the potential's cell as it was.", "In our tests the cohesive energies of 22 transition metals missed by 0.4 eV per atom on average, and a compound carries its elements' errors in proportion.", "The states at the Fermi level are averaged over about 0.1 eV.", "A label such as Y1 counts that element's sites, in the structure's order.", "The formation energy is relative to hcp Y (ferromagnetic in r²SCAN, unlike the real metal; the moments lower that metal by about 40 meV per Y atom), fcc Pt and fcc Ag.", "Our list of phases has no other structure of this formula, so none was compared."], "values": {"formation_energy_eV_per_atom": -0.857, "energy_above_hull_meV_per_atom": 103, "cohesive_energy_eV_per_atom": 5.68, "band_gap_eV": 0.0, "states_at_fermi_level_per_eV_per_atom": 0.58, "unenhanced_sommerfeld_coefficient_mJ_per_K2_per_mol_of_atoms": 1.37, "density_g_per_cm3": 13.67, "volume_Å3_per_atom": 18.7, "magnetic_order": "none", "formation_energy_with_spin_orbit_eV_per_atom": -0.841, "band_gap_with_spin_orbit_eV": 0.0, "states_at_fermi_level_with_spin_orbit_per_eV_per_atom": 0.62, "dimensions_of_bonding": 3, "is_polar": false, "nearest_neighbours_Å": {"Pt–Pt": 2.65, "Pt–Ag": 2.76, "Y–Pt": 3.05, "Y–Ag": 3.13}, "neighbours": {"Y1": "6 Ag at 3.13 Å, 12 Pt at 3.54 Å and 2 Y at 3.67 Å", "Y2": "12 Pt (6 at 3.05, 3 at 3.22 and 3 at 3.24 Å) and 4 Y (3 at 3.46 and 1 at 3.67 Å)", "Pt1": "6 Pt at 2.65 Å and 6 Y at 3.22 Å [icosahedron]", "Pt2": "5 Pt (1 at 2.65, 2 at 2.67 and 2 at 2.76 Å), 2 Ag at 2.76 and 2.77 Å and 5 Y (2 at 3.05, 1 at 3.24 and 2 at 3.54 Å) [icosahedron]", "Ag": "6 Pt (3 at 2.76 and 3 at 2.77 Å), 3 Y at 3.13 Å and 3 Ag at 3.13 Å"}, "lowest_mixture_of_other_formulas": [{"formula": "YPt2", "space_group": "Cmcm", "share_of_atoms": 0.5, "formation_energy_eV_per_atom": -1.216, "structure_is_from": "our own calculations"}, {"formula": "YPt3", "space_group": "Pm-3m", "share_of_atoms": 0.333, "formation_energy_eV_per_atom": -1.057, "structure_is_from": "the Materials Project"}, {"formula": "Ag", "share_of_atoms": 0.167}], "energy_above_that_mixture_meV_per_atom": 103}, "structure": {"cell": {"a": 5.427, "c": 26.4}, "sites": [["Y", "3a", 0, 0, 0], ["Y", "6c", 0, 0, 0.1389], ["Pt", "3b", 0, 0, 0.5], ["Pt", "18h", 0.1641, 0.8359, 0.247], ["Ag", "6c", 0, 0, 0.3339]], "relaxed_in": "r²SCAN", "before_relaxation": {"source": "a guess, made by putting other elements into a known structure and scaling its cell", "space_group": "R-3m", "cell": {"a": 5.51, "c": 26.047}, "sites": [["Y", "3a", 0, 0, 0], ["Y", "6c", 0, 0, 0.1393], ["Pt", "3b", 0, 0, 0.5], ["Pt", "18h", 0.1657, 0.8343, 0.2542], ["Ag", "6c", 0, 0, 0.3333]]}}, "notes_on_the_results": {"notes": ["DFT reaches this structure both by itself and after a learned potential has taken the relaxation's first steps. No distortion of lower symmetry was looked for, except any that an order of spins or orbitals brings, so the crystal may be unstable against one.", "The YPt₂ in the mixture lies 45 meV per atom below a measured form, which is in space group Fd-3m (COD 2310882).", "No lower state came from starting with parallel spins."]}, "run_times": {"relaxation_and_ground_state": ["The learned potential PET-MAD, first guess at the structure, which DFT may not use (12 atoms): 12 s on 4 vCPUs (AMD EPYC).", "Our DFT code, r²SCAN single point, 6 runs (12 atoms): from 8 s (49 k-points, spin-polarised) to 17 s (500 k-points) on 4 vCPUs (AMD EPYC), summing to 78 s.", "Our DFT code, r²SCAN relaxation (12 atoms, 196 k-points, 4 steps): 9 s on 16 vCPUs (AMD EPYC).", "Our DFT code, r²SCAN relaxation (12 atoms, 64 k-points, 5 steps): 14 s on 4 vCPUs (AMD EPYC).", "Our DFT code, r²SCAN single point with band energies (12 atoms, 242 k-points, bands at 98 k-points): 10 s on 16 vCPUs (AMD EPYC).", "Our DFT code, r²SCAN single point with density of states (12 atoms, 108 k-points, 864-point k-mesh for the density of states): 9 s on 16 vCPUs (AMD EPYC).", "Our DFT code, r²SCAN+SOC single point with density of states (12 atoms, 108 k-points, 864-point k-mesh for the density of states): 29 s on 16 vCPUs (AMD EPYC).", "Together these used 22 vCPU-minutes."]}}